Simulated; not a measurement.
{"formula": "CuNi2Ge4O12", "space_group": "P-1", "property": "effective masses", "method": {"name": "r²SCAN+U without spin–orbit coupling or phonons, as the bare bands' conductivity masses, averaged over each edge's carriers at 300 K", "program": "The DFT code and BoltzTraP2 26.3.1"}, "notes": ["A carrier's mass is the harmonic mean over directions.", "The distance to the next band is the least at one k-point, among the states within 0.1 eV of the edge.", "The moments are held in their order, which a real crystal may have lost at 300 K. Another order, even of nearly the same energy, can halve or double a heavy mass.", "These masses can depend strongly on the U, and with the same U two codes differed by a quarter in one of our tests. Real carriers in such a crystal may hop as small polarons, which are left out.", "The remaining notes are on the crystal's structure and ground state.", "r²SCAN binds monovalent Cu in oxides too weakly against divalent Cu and the metal, by about 0.1 eV for each Cu atom in our test against measurement. So it makes Cu₂O unstable against CuO and Cu, though the real one is stable.", "In our tests on oxides, the gap in r²SCAN with a U missed measured ones by 0.5 eV on average, and was about as often too wide as too narrow.", "r²SCAN+U can choose the wrong magnetic order, or give one to a crystal that really has none."], "caution": "Some of these results are doubtful; see the notes after them.", "structure": {"cell": {"a": 4.625, "b": 7.131, "c": 7.189, "alpha": 110.8, "beta": 101.53, "gamma": 92.31}, "sites": [["Cu", "1a", 0, 0, 0], ["Ni", "2i", 0.0338, 0.4333, 0.1791], ["Ge", "2i", 0.3991, 0.7661, 0.6142], ["Ge", "2i", 0.4635, 0.2372, 0.8224], ["O", "2i", 0.2038, 0.5496, 0.6147], ["O", "2i", 0.2227, 0.3955, 0.9347], ["O", "2i", 0.2387, 0.2041, 0.2342], ["O", "2i", 0.2553, -0.0013, 0.6745], ["O", "2i", 0.2613, 0.8111, 0.9951], ["O", "2i", 0.3579, 0.6859, 0.3418]], "relaxed_in": "r²SCAN+U (U = 2.4 eV on Ni)", "starting_structure": "a calculated one from the Open Quantum Materials Database"}, "values": {"electron_mass_mₑ": 10, "electron_masses_by_direction_mₑ": {"at 26° from a": 5.3, "at 19° from the normal to the ac plane": 13, "at 9° from c": 40}, "electron_density_of_states_mass_mₑ": 10, "effective_density_of_conduction_states_at_300_K_per_cm3": 8.3e+20, "distance_to_the_next_conduction_band_of_its_spin_eV": 0.05, "hole_mass_mₑ": 17, "hole_masses_by_direction_mₑ": {"at 2° from [10−1]": 9.7, "at 29° from [101]": 21, "at 11° from the normal to the ac plane": 42}, "hole_density_of_states_mass_mₑ": 18, "effective_density_of_valence_states_at_300_K_per_cm3": 1.9e+21, "distance_to_the_next_valence_band_of_its_spin_eV": 0.0}, "ground_state": {"method": "r²SCAN+U", "program": "dft", "energy_above_hull_meV_per_atom": 160, "magnetic_order": "antiferromagnetic"}, "notes_on_the_results": {"notes": ["The gap of these bands, 0.56 eV, is well under HSE06's, 1.07, but HSE06 can overstate the gaps of such compounds, so either may be the nearer.", "The real crystal may be a metal, without these band edges.", "The magnetic cell is twice as large as the crystal's primitive cell. That folds the bands, so the next band can be the same one, brought from another wavevector."], "on_the_method": {"known_error": "We have no test on magnets or on bands as narrow as its electrons' and holes', whose masses depend strongly on the functional and the U, and whose real carriers often hop as small polarons."}}, "run_times": {"this_property": ["r²SCAN+U single point with band energies, 8 runs (38 atoms, 120 k-points, spin-polarised): from 44 s (bands at 1 k-point) to 4.8 min (bands at 289 k-points) on 16 vCPUs, summing to 17 min.", "BoltzTraP2, band interpolation and Boltzmann transport (38 atoms, 20 bands, 355 irreducible k-points): 9 s on 4 vCPUs (AMD EPYC).", "Together these used 4.6 vCPU-hours."]}}